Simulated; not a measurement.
{"title": "Co-reactant's ligand exchange, on hydroxylated rutile SnO₂(110), with 4.7 terminal OH and 4.7 bridging OH per nm²: first Sn(iPr)(NMe₂)₃ binds at O–H and loses NMe₂ as HNMe₂; and in this step H₂O replaces the grafted group's NMe₂ with OH, releasing HNMe₂", "sort": "co-reactant's ligand exchange", "process": "Steps of this sort occur in a co-reactant's half-cycle of atomic layer deposition. These molecules and this surface are one of many combinations that were calculated for comparison, and need not be a working process.", "equation": "O–Sn(iPr)(NMe₂)₂* + H₂O → O–Sn(iPr)(NMe₂)(OH)* + HNMe₂", "notation": "A star marks what is bound to the surface. The atoms before a grafted atom count the surface's hydrogens that its ligands have taken, and it may be bonded to more. iPr is isopropyl and NMe₂ is dimethylamido.", "surface": "hydroxylated rutile SnO₂(110), with 4.7 terminal OH and 4.7 bridging OH per nm², carrying the product of O–H* + Sn(iPr)(NMe₂)₃ → O–Sn(iPr)(NMe₂)₂* + HNMe₂. Its Sn atom is bonded to one O of the face's own", "molecules": ["Sn(iPr)(NMe₂)₃, tris(dimethylamido)(isopropyl)tin", "H₂O, water", "HNMe₂, dimethylamine"], "series": [{"series": "on several surfaces: first Sn(iPr)(NMe₂)₃ binds at X–H and loses NMe₂ as HNMe₂; and in this step H₂O replaces the grafted group's NMe₂ with OH, releasing HNMe₂", "what_changes": "the surface", "here": "hydroxylated rutile SnO₂(110), with 4.7 terminal OH and 4.7 bridging OH per nm²"}, {"series": "on hydroxylated rutile SnO₂(110), with 4.7 terminal OH and 4.7 bridging OH per nm²: first a precursor of Sn binds at O–H and loses NMe₂ as HNMe₂; and in this step H₂O replaces the grafted group's NMe₂ with OH, releasing HNMe₂", "what_changes": "the rest of the precursor", "here": "Sn(iPr)(NMe₂)₃"}], "method": {"slab": "The slab was cut from the bulk crystal, with 4 trilayers, of which the lowest 2 are held. Water was split on it, at places that were sought with the learned potential PET-MAD and ranked in r²SCAN+rVV10. Its back has the same ending, which is held too. The cell has r²SCAN+rVV10's own lattice constants. Binding on this face changes with the number of layers. On the bare slab, split water is bound about 0.1 eV (6%) more weakly than with five or six. For this record DFT relaxed all but the 90 held atoms of the slab's 208 (Sn₄₉C₇H₄₂N₂O₁₀₈), in a periodic cell of 11.71 by 11.71 Å at 70° (1.29 nm²) that is 32.5 Å high.", "dft": "Plane-wave PAW DFT in our DFT code, with a cutoff of 540 eV (around which the plane waves fade out), the Γ point alone, Gaussian smearing of 0.01 eV and a dipole correction. Each gas is one molecule in a box, at the same cutoff. Structures were converged on r²SCAN+rVV10's own forces, to 0.03 eV/Å unless a doubt says otherwise, by our optimiser, in which a learned potential only chooses the next point. Each energy is then a single point with a search for lower electronic states, magnetic ones included. The values in HSE06-D3(BJ), rev-vdW-DF2 and RPBE are such single points on r²SCAN+rVV10's structures, and not those methods' own minima or saddles. RPBE has no dispersion term, so can put a state that dispersion binds, as it does a large adsorbed molecule, far too high.", "search": "Paths were searched with the potential PET-MAD (PET-MAD-S 1.6, learned from r²SCAN without spin), with D3(BJ) added. From 6 choices of reacting atoms it relaxed 214 poses with the bonds half made, tried to climb from 32 of them to saddles, and drove the bonds from 20 other starts, and found 36 paths, repeats included. The choices were of these sorts: at the grafted Sn, with the molecule's hydrogen going straight to the NMe₂; at the grafted Sn, with the molecule's proton passed on by an OH bonded to one Sn; at the grafted Sn, with the molecule's proton passed on by an OH bonded to two Sn. A second learned potential made 158 further searches for saddles and relaxed 200 poses of the adsorbed gas. The path that is given began as the second potential's proposal. 8 of the lowest paths were then tried in DFT. The record gives one that runs downhill from the gas if there is one, and otherwise the lowest, preferring those without side reactions. Each saddle has a negative curvature in DFT, and was followed down on both sides. A lower path, or another reaction altogether, may exist. Any barrier between the gas and the path's start wasn't searched for in DFT.", "zero_point_terms": "They are harmonic, from the vibrations of 19 atoms at and around the reacting bonds, with all the others held. Each is for r²SCAN+rVV10's own states, and needn't suit a method whose value is between others.", "warnings": "The optimiser's points go through the program's interface for dynamics, which can warn of a trajectory's energy whenever the search jumps to an unrelated structure. A real change of electronic state at a given structure shows against its single point, and is then listed as a doubt."}, "known_errors": ["This sort of step missed our check against measurements. Against 4 measured apparent activation energies, of silanes with silica's OH and of water with Al–CH₃, with zero-point terms added, r²SCAN+rVV10 was off by 0.27 eV on average (31% of their mean size), and too low in 2. On the same structures the error was 0.26 eV (30%) in HSE06-D3(BJ), 0.28 eV (33%) in rev-vdW-DF2, 0.48 eV (56%) in RPBE. Of 5 differences over 0.3 eV between those cases, r²SCAN+rVV10 had the right sign in 3, and was off by 0.45 eV (55%) on average. One reference was measured in supercritical CO₂, and one is our slope through two measured rates. No barrier of a metal precursor, or on a nitride, was checked. As a rough test of energies, one molecule's ligand exchanges in r²SCAN+rVV10 released this share of a whole cycle's measured heat, which includes the film's condensation: 72% for Al₂O₃.", "In 97 random steps of this kind, searched with one potential, a second search with twice the tries found a path more than 0.1 eV lower, or one with no barrier, in 16, where barriers averaged 0.9 eV. Three slower ones hadn't ended, and neither search can find a mechanism that wasn't among its routes.", "On our structures, mostly of non-metals, VASP's single points repeated 133 of r²SCAN+rVV10's barriers to 0.008 eV on average (1% of their mean size), and 159 reaction energies to 0.012 eV (1%). A finer k-mesh moved such values by under 0.01 eV on average (under 1%), and by 0.17 eV at most.", "Energies are electronic ones, extrapolated to no smearing, with no zero-point, thermal or entropy terms and no spin–orbit coupling. They hold for this slab and coverage, and the slab's size wasn't varied for this case."], "doubts": ["Some of these results are doubtful; see the notes after them."], "reacting_bonds": {"site_and_mechanism": "at the grafted Sn, with the molecule's hydrogen going straight to the NMe₂", "bonds_to_form": ["H210–N201", "Sn180–O209"], "bonds_to_break": ["O209–H210"], "bonds_free_to_break_or_stay": ["Sn180–N201"]}, "outcome": "One saddle was found on the path. The path's largest rise is from the path's end to the products apart.", "values": [{"quantity": "barrier", "definition": "The energy of the saddle less that of the adsorbed complex. The path itself starts 0.21 eV above the latter, and no barrier between those two was calculated.", "eV": {"r²SCAN+rVV10": 0.38, "HSE06-D3(BJ)": 0.52, "rev-vdW-DF2": 0.39, "RPBE": 0.59}, "agreement": "The slab's 3 methods with dispersion span 0.14 eV, or 37% of r²SCAN+rVV10's value.", "zero_point_term_to_add_eV": {"r²SCAN+rVV10": -0.1}}, {"quantity": "saddle's energy from the gas", "definition": "The energy of the saddle less that of the reactants apart. It's negative where the saddle lies below the gas's level.", "eV": {"r²SCAN+rVV10": -0.32, "HSE06-D3(BJ)": -0.13, "rev-vdW-DF2": -0.26, "RPBE": 0.33}, "agreement": "The slab's 3 methods with dispersion agree on the sign, and span 0.19 eV, or 59% of r²SCAN+rVV10's value. RPBE, without dispersion, has the opposite sign to r²SCAN+rVV10.", "zero_point_term_to_add_eV": {"r²SCAN+rVV10": 0.0}}, {"quantity": "reverse barrier", "definition": "The energy of the saddle less that of the path's end.", "eV": {"r²SCAN+rVV10": 0.73, "HSE06-D3(BJ)": 0.7, "rev-vdW-DF2": 0.65, "RPBE": 0.63}, "agreement": "The slab's 3 methods with dispersion span 0.08 eV, or 11% of r²SCAN+rVV10's value.", "zero_point_term_to_add_eV": {"r²SCAN+rVV10": -0.19}}, {"quantity": "largest rise", "definition": "Each method's own largest rise from one state to a later one, between the reactants and the products, among the states that it calculated. In r²SCAN+rVV10 it's from the path's end to the products apart.", "eV": {"r²SCAN+rVV10": 0.77, "HSE06-D3(BJ)": 0.63, "rev-vdW-DF2": 0.63, "RPBE": 0.59}, "agreement": "The slab's 3 methods with dispersion span 0.14 eV, or 18% of r²SCAN+rVV10's value.", "zero_point_term_to_add_eV": {"r²SCAN+rVV10": -0.13}}, {"quantity": "adsorption energy", "definition": "The energy of the adsorbed complex less that of the reactants apart. It's negative where the gas binds, before it reacts. Only places near the reacting sites were searched.", "eV": {"r²SCAN+rVV10": -0.7, "HSE06-D3(BJ)": -0.65, "rev-vdW-DF2": -0.66, "RPBE": -0.26}, "agreement": "The slab's 3 methods with dispersion agree on the sign, and span 0.05 eV, or 7% of r²SCAN+rVV10's value. RPBE, without dispersion, has the same sign as r²SCAN+rVV10.", "zero_point_term_to_add_eV": {"r²SCAN+rVV10": 0.1}}, {"quantity": "reaction energy", "definition": "The energy of the products apart less that of the reactants apart. It's negative where the step releases energy. The surface after was relaxed from this path's end, and may not be in its lowest form.", "eV": {"r²SCAN+rVV10": -0.27, "HSE06-D3(BJ)": -0.2, "rev-vdW-DF2": -0.28, "RPBE": -0.69}, "agreement": "The slab's 3 methods with dispersion agree on the sign, and span 0.08 eV, or 30% of r²SCAN+rVV10's value. RPBE, without dispersion, has the same sign as r²SCAN+rVV10.", "zero_point_term_to_add_eV": {"r²SCAN+rVV10": 0.06}}, {"quantity": "reaction energy to the lowest product found", "definition": "The same equation's energy, to the lowest product of a separate search over sites and conformers, which a learned potential proposed and DFT relaxed. No path to that product was calculated. This case's series take this value. Its route or site, before it relaxed: at the grafted Sn, with the molecule's proton passed on by an OH bonded to two Sn. In it O161 is bonded to H210, Sn150 and Sn147; Sn180 is bonded to O173, O209, N192, C182 and O171; O209 is bonded to H211 and Sn180; H210 is bonded to O161. It's the lower of the two in r²SCAN+rVV10, but in RPBE the product of the plain reaction energy lies lower.", "eV": {"HSE06-D3(BJ)": -0.33, "rev-vdW-DF2": -0.32, "RPBE": -0.65}}, {"quantity": "reaction energy before anything leaves", "definition": "The energy of the path's end less that of the reactants apart.", "eV": {"r²SCAN+rVV10": -1.05, "HSE06-D3(BJ)": -0.84, "rev-vdW-DF2": -0.91, "RPBE": -0.3}, "agreement": "The slab's 3 methods with dispersion agree on the sign, and span 0.21 eV, or 20% of r²SCAN+rVV10's value. RPBE, without dispersion, has the same sign as r²SCAN+rVV10.", "zero_point_term_to_add_eV": {"r²SCAN+rVV10": 0.19}}, {"quantity": "desorption energy of what leaves", "definition": "The energy of the products apart less that of the path's end. It includes the surface's relaxation afterwards, and no barrier to it was searched for.", "eV": {"r²SCAN+rVV10": 0.77, "HSE06-D3(BJ)": 0.63, "rev-vdW-DF2": 0.63, "RPBE": -0.39}, "agreement": "The slab's 3 methods with dispersion agree on the sign, and span 0.14 eV, or 18% of r²SCAN+rVV10's value. RPBE, without dispersion, has the opposite sign to r²SCAN+rVV10.", "zero_point_term_to_add_eV": {"r²SCAN+rVV10": -0.13}}], "rate_constants": {"about": "log₁₀ of rates in s⁻¹ over one saddle at one site, by harmonic transition-state theory. Each takes its method's energies, and r²SCAN+rVV10's quantum vibrations of the atoms that the zero-point terms cover, with those under 50 cm⁻¹ raised to that. The spread is that of the methods with dispersion. It isn't the whole error, since tunnelling, other paths, anharmonic motion and the other atoms' entropy are left out. None is given where a barrier is too low for the theory, or from a molecule that the method binds by under 3kT. They haven't been checked against measurements, and aren't rates of growth or etching.", "tables": [{"of": "From the gas over the saddle. It's for a free site and an ideal gas at 1 Torr, and holds while adsorbed molecules mostly desorb again. None is given where they would mostly fill the site.", "rates": [{"celsius": 100, "log10_per_second": {"r²SCAN+rVV10": null, "HSE06-D3(BJ)": 4.0, "rev-vdW-DF2": null, "RPBE": -2.3}}, {"celsius": 200, "log10_per_second": {"r²SCAN+rVV10": null, "HSE06-D3(BJ)": 3.6, "rev-vdW-DF2": 5.0, "RPBE": -1.4}}, {"celsius": 300, "log10_per_second": {"r²SCAN+rVV10": 4.9, "HSE06-D3(BJ)": 3.3, "rev-vdW-DF2": 4.5, "RPBE": -0.8}, "spread_in_decades": 1.6}, {"celsius": 400, "log10_per_second": {"r²SCAN+rVV10": 4.5, "HSE06-D3(BJ)": 3.1, "rev-vdW-DF2": 4.1, "RPBE": -0.3}, "spread_in_decades": 1.4}]}, {"of": "From the adsorbed complex over the saddle. The molecule can desorb instead, so this doesn't rank gases by how readily they react. Another stretch of the step rises by more than this barrier, so the whole step can be slower.", "rates": [{"celsius": 100, "log10_per_second": {"r²SCAN+rVV10": 8.3, "HSE06-D3(BJ)": 6.4, "rev-vdW-DF2": 8.1, "RPBE": 5.4}, "spread_in_decades": 1.9}, {"celsius": 200, "log10_per_second": {"r²SCAN+rVV10": 9.1, "HSE06-D3(BJ)": 7.6, "rev-vdW-DF2": 9.0, "RPBE": 6.8}, "spread_in_decades": 1.5}, {"celsius": 300, "log10_per_second": {"r²SCAN+rVV10": 9.6, "HSE06-D3(BJ)": 8.4, "rev-vdW-DF2": 9.5, "RPBE": 7.7}, "spread_in_decades": 1.2}, {"celsius": 400, "log10_per_second": {"r²SCAN+rVV10": 10.0, "HSE06-D3(BJ)": 9.0, "rev-vdW-DF2": 9.9, "RPBE": null}, "spread_in_decades": 1.0}]}, {"of": "Backwards from the path's end over the saddle. The molecule can desorb instead, so this doesn't rank gases by how readily they react.", "rates": [{"celsius": 100, "log10_per_second": {"r²SCAN+rVV10": 5.2, "HSE06-D3(BJ)": 5.5, "rev-vdW-DF2": 6.3, "RPBE": null}, "spread_in_decades": 1.1}, {"celsius": 200, "log10_per_second": {"r²SCAN+rVV10": 6.8, "HSE06-D3(BJ)": 7.1, "rev-vdW-DF2": 7.7, "RPBE": null}, "spread_in_decades": 0.9}, {"celsius": 300, "log10_per_second": {"r²SCAN+rVV10": 7.8, "HSE06-D3(BJ)": 8.0, "rev-vdW-DF2": 8.5, "RPBE": null}, "spread_in_decades": 0.7}, {"celsius": 400, "log10_per_second": {"r²SCAN+rVV10": 8.5, "HSE06-D3(BJ)": 8.7, "rev-vdW-DF2": 9.2, "RPBE": null}, "spread_in_decades": 0.7}]}]}, "states": {"about": "All of these are r²SCAN+rVV10's, unless a key names another method. An atom's number is its place in the cell, and a bonded neighbour is any atom within about 1.3 times the sum of the covalent radii, which at a saddle can be a mere contact. Energies count from the surface before the step, with any arriving gas far away. An imaginary wavenumber is from DFT's curvature along a direction that the optimiser's model gave, so its size is a lower limit. Stiff vibrations are the harmonic ones above 1300 cm⁻¹, of the atoms around the reacting bonds alone. A slab's gap and edges are those of the whole thin slab at its k-points, surface states and underside included, so they aren't the material's own. Where a molecule has no bound empty level, its LUMO is a state of its box. The dipole is the whole cell's, and is positive where its positive end is on top.", "in_order": [{"state": "the surface before the step", "is": "a minimum", "lengths_Å": {"Sn180–N201": 2.02}, "bonded_neighbours_Å": {"Sn180": "O173 1.97, N201 2.02, N192 2.07, C182 2.16", "N201": "C202 1.45, C200 1.45, Sn180 2.02"}, "bader_charges_e": {"Sn180": 2.03, "N201": -1.26}, "gap_eV": {"r²SCAN+rVV10": 0.36, "HSE06-D3(BJ)": 1.2}, "band_edges_from_the_vacuum_eV": {"r²SCAN+rVV10": {"highest_filled": -4.87, "lowest_empty": -4.51}, "HSE06-D3(BJ)": {"highest_filled": -5.53, "lowest_empty": -4.33}}, "dipole_e_Å": 0.49}, {"state": "the arriving gas", "is": "a molecule of H₂O", "lengths_Å": {"O209–H210": 0.96}, "stiff_vibrations_per_cm": [1642, 3811, 3913], "bonded_neighbours_Å": {"O209": "H210 0.96, H211 0.96", "H210": "O209 0.96"}, "bader_charges_e": {"O209": -1.13, "H210": 0.57}, "homo_lumo_gap_eV": {"r²SCAN+rVV10": 7.22, "HSE06-D3(BJ)": 7.97}}, {"state": "the adsorbed complex", "is": "a minimum off the path, the lowest that was found with the gas whole, which may lie at another site", "energy_eV": -0.7, "lengths_Å": {"O209–H210": 0.96, "O209–H177": 1.77, "H211–O168": 1.79}, "bonded_neighbours_Å": {"O168": "H175 0.98, Sn139 2.04", "H177": "O169 0.99", "O209": "H210 0.96, H211 0.98", "H210": "O209 0.96", "H211": "O209 0.98"}, "bader_charges_e": {"O168": -1.26, "H177": 0.63, "O209": -1.21, "H210": 0.58, "H211": 0.62, "sum over the atoms from the gas": 0.0}, "gap_eV": {"r²SCAN+rVV10": 0.29, "HSE06-D3(BJ)": 1.05}, "dipole_e_Å": 0.42}, {"state": "the path's start", "is": "a minimum", "energy_eV": -0.49, "lengths_Å": {"H210–N201": 1.83, "Sn180–O209": 2.92, "O209–H210": 0.99, "Sn180–N201": 2.07}}, {"state": "the saddle", "is": "a saddle", "energy_eV": -0.32, "lengths_Å": {"H210–N201": 1.31, "Sn180–O209": 2.38, "O209–H210": 1.2, "Sn180–N201": 2.15}, "angles_deg": {"O209–H210–N201": 147, "Sn180–N201–H210": 78, "H210–O209–Sn180": 70, "N201–Sn180–O209": 64}, "imaginary_wavenumber_per_cm": 849, "bonded_neighbours_Å": {"Sn180": "O173 2.03, O209 2.38, N192 2.07, N201 2.15, C182 2.17", "N201": "H210 1.31, C202 1.46, C200 1.47, Sn180 2.15", "O209": "H211 0.96, H210 1.20, Sn180 2.38", "H210": "O209 1.20, N201 1.31"}, "bader_charges_e": {"Sn180": 2.05, "N201": -1.21, "O209": -1.23, "H210": 0.56}, "gap_eV": {"r²SCAN+rVV10": 0.72, "HSE06-D3(BJ)": 1.56}, "dipole_e_Å": 0.4}, {"state": "the path's end", "is": "a minimum", "energy_eV": -1.05, "lengths_Å": {"H210–N201": 1.02, "Sn180–O209": 2.06, "O209–H210": 1.96, "Sn180–N201": 2.25}, "bonded_neighbours_Å": {"Sn180": "O209 2.06, O173 2.20, N192 2.06, N201 2.25, C182 2.17", "N201": "H210 1.02, C202 1.48, C200 1.48, Sn180 2.25", "O209": "H211 0.96, Sn180 2.06", "H210": "N201 1.02"}, "bader_charges_e": {"Sn180": 2.07, "N201": -1.13, "O209": -1.25, "H210": 0.43}, "gap_eV": {"r²SCAN+rVV10": 1.08, "HSE06-D3(BJ)": 1.95}, "dipole_e_Å": 0.69, "other_bonds_since_the_reactants": "O173–H174 formed, and O161–H174 parted"}, {"state": "the surface after the step", "is": "a minimum", "lengths_Å": {"Sn180–O209": 1.96}, "stiff_vibrations_per_cm": [2633, 3089, 3830], "bonded_neighbours_Å": {"Sn180": "O209 1.96, O173 2.03, N192 2.04, C182 2.17", "O209": "H211 0.96, Sn180 1.96"}, "bader_charges_e": {"Sn180": 2.05, "O209": -1.21}, "gap_eV": {"r²SCAN+rVV10": 1.09, "HSE06-D3(BJ)": 1.96}, "band_edges_from_the_vacuum_eV": {"r²SCAN+rVV10": {"highest_filled": -5.63, "lowest_empty": -4.54}, "HSE06-D3(BJ)": {"highest_filled": -6.29, "lowest_empty": -4.33}}, "dipole_e_Å": 0.47, "other_bonds_since_the_reactants": "O173–H174 formed, and O161–H174 parted"}, {"state": "the leaving gas", "is": "a molecule of C₂H₇N", "lengths_Å": {"H210–N201": 1.01}, "bonded_neighbours_Å": {"N201": "H210 1.01, C202 1.45, C200 1.45", "H210": "N201 1.01"}, "bader_charges_e": {"N201": -1.03, "H210": 0.34}, "homo_lumo_gap_eV": {"r²SCAN+rVV10": 5.15, "HSE06-D3(BJ)": 5.6}}]}, "structures": {"about": "Positions in Å of the reacting groups and the atoms that hold them, with the vacuum along +z. The slab is periodic in its plane, so two bonded atoms may be printed a cell apart. The minima and saddles are r²SCAN+rVV10's.", "the path's start": "O173 5.55 8.85 20.42; Sn180 5.82 8.19 22.29; C182 5.54 6.03 22.38; N192 7.71 9.01 22.54; C200 4.78 10.94 22.98; N201 4.63 9.52 23.33; C202 3.22 9.18 23.46; H203 4.57 11.56 23.85; H204 4.10 11.24 22.17; H205 5.80 11.16 22.65; H206 3.10 8.15 23.78; H207 2.75 9.83 24.21; H208 2.66 9.31 22.52; O209 5.90 8.00 25.20; H210 5.37 8.74 24.81; H211 5.30 7.51 25.77", "the saddle": "O173 5.55 8.86 20.44; Sn180 5.83 8.27 22.36; C182 5.45 6.13 22.37; N192 7.74 9.07 22.52; C200 4.92 11.21 22.90; N201 4.56 9.81 23.15; C202 3.12 9.60 22.99; H203 4.56 11.83 23.73; H204 4.47 11.58 21.97; H205 6.00 11.33 22.82; H206 2.86 8.57 23.24; H207 2.57 10.27 23.66; H208 2.79 9.79 21.97; O209 5.68 8.38 24.73; H210 5.00 9.23 24.25; H211 5.15 7.73 25.21", "the path's end": "O173 5.62 8.72 20.55; Sn180 5.97 8.11 22.63; C182 5.61 6.00 22.27; N192 7.82 9.01 22.62; C200 5.19 11.25 22.66; N201 4.70 9.92 23.08; C202 3.26 9.74 22.77; H203 4.74 12.02 23.31; H204 4.88 11.44 21.64; H205 6.27 11.29 22.73; H206 2.94 8.76 23.14; H207 2.68 10.52 23.25; H208 3.12 9.79 21.70; O209 5.64 8.12 24.66; H210 4.81 9.80 24.08; H211 5.76 7.28 25.10"}, "notes_on_the_results": {"doubts": ["By the path's end, O161–H174 parted too. The equation doesn't show that, and the energies include it.", "Another proposed path, which might be lower, came to nothing in DFT. The path has a hump, at which no saddle was found."]}, "run_times": ["search for the lowest product with the learned potential PET-MAD and D3(BJ), 2 runs (211 to 218 atoms): 923 to 1,205 s each on 16 vCPUs (AMD EPYC, Intel Xeon).", "first guesses at the step's saddles with the learned potential PET-MAD and D3(BJ), 2 runs (211 to 218 atoms): 1,161 to 1,339 s each on 16 vCPUs (AMD EPYC).", "relaxations with a learned potential, and not DFT, 3 runs (201 to 211 atoms): 57 to 71 s each on one shared H100.", "checks of the proposed structures with the learned potential PET-MAD and D3(BJ), 3 runs (211 to 218 atoms): 96 to 733 s each on 8 vCPUs (AMD EPYC, Intel Xeon).", "r²SCAN+rVV10 relaxation in our DFT code, with the learned potential PET-MAD choosing the steps, 19 runs (180 to 211 atoms): 51 to 433 s each on 16 vCPUs (AMD EPYC, Intel Xeon).", "r²SCAN+rVV10 single point in our DFT code, with a search for lower electronic states, 22 runs (180 to 211 atoms): 71 to 1,032 s each on 16 vCPUs (AMD EPYC, AMD EPYC 9755, Intel Xeon, Intel Xeon Platinum 8488C).", "r²SCAN+rVV10 relaxation of a molecule in our DFT code, with the learned potential PET-MAD choosing the steps (38 atoms): 47 s on 16 vCPUs (AMD EPYC).", "r²SCAN+rVV10 single point of a molecule in our DFT code, with a search for lower electronic states (38 atoms): 33 s on 16 vCPUs (AMD EPYC).", "relaxations with the learned potential PET-MAD and D3(BJ), 2 runs (201 to 208 atoms): 153 to 241 s each on 16 vCPUs (Intel Xeon).", "search for the step's paths with the learned potential PET-MAD and D3(BJ) (211 atoms): 9,658 s on 16 vCPUs (AMD EPYC).", "searches for saddles and their ends with a learned potential, and not DFT, 3 runs (211 atoms): 39 to 638 s each on one shared H100.", "turning groups about their bonds, with no energies: 4 s on 4 vCPUs (AMD EPYC).", "r²SCAN+rVV10 relaxation of a molecule in our DFT code, with the learned potential PET-MAD choosing the steps, 3 runs (3 to 10 atoms): 12 to 32 s each on 8 vCPUs (AMD EPYC).", "r²SCAN+rVV10 single point of a molecule in our DFT code, with a search for lower electronic states, 3 runs (3 to 10 atoms): 15 to 30 s each on 8 vCPUs (AMD EPYC).", "r²SCAN+rVV10 search for saddles and their ends in our DFT code, with the learned potential PET-MAD choosing the steps (211 atoms): 7,526 s on 16 vCPUs (AMD EPYC).", "rev-vdW-DF2 single point in our DFT code, with a search for lower electronic states, 2 runs (201 to 208 atoms): 255 to 316 s each on 16 vCPUs (AMD EPYC).", "RPBE single point in our DFT code, with a search for lower electronic states, 2 runs (201 to 208 atoms): 109 to 300 s each on 16 vCPUs (AMD EPYC, Intel Xeon).", "HSE06-D3(BJ) single point in our DFT code, with a search for lower electronic states, 2 runs (201 to 208 atoms): 25 s each on one H100.", "rev-vdW-DF2 single point of a molecule in our DFT code, with a search for lower electronic states, 2 runs (3 to 10 atoms): 11 to 18 s each on 8 vCPUs (AMD EPYC, AMD EPYC 9755).", "RPBE single point of a molecule in our DFT code, with a search for lower electronic states, 2 runs (3 to 10 atoms): 6 to 10 s each on 8 vCPUs (AMD EPYC).", "HSE06-D3(BJ) single point of a molecule in our DFT code, with a search for lower electronic states, 2 runs (3 to 10 atoms): 12 to 24 s each on 8 vCPUs (AMD EPYC, AMD EPYC 9755).", "rev-vdW-DF2 single points on 4 structures in our DFT code, with a search for lower electronic states (211 atoms): 347 s on 16 vCPUs (AMD EPYC).", "RPBE single points on 4 structures in our DFT code, with a search for lower electronic states (211 atoms): 397 s on 16 vCPUs (Intel Xeon 6975P-C).", "HSE06-D3(BJ) single points on 4 structures in our DFT code, with a search for lower electronic states (211 atoms): 85 s on one H100.", "r²SCAN+rVV10 force constants by finite differences in our DFT code, 5 runs (201 to 211 atoms): 910 to 2,052 s each on 16 vCPUs (AMD EPYC, Intel Xeon).", "r²SCAN+rVV10 force constants by finite differences in our DFT code, 2 runs (3 to 10 atoms): 35 to 181 s each on 8 vCPUs (AMD EPYC)."]}